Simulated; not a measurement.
{"material": "β-Al₁.₂₅Ga₀.₇₅O₃/β-Al₁.₅Ga₀.₅O₃ on β-Al₁.₂₅Ga₀.₇₅O₃(−201)", "family": "junctions of β-Ga₂O₃'s alloys", "design": {"substrate": "beta-Al1.25Ga0.75O3", "face": "-201", "first": "beta-Al1.25Ga0.75O3", "second": "beta-Al1.5Ga0.5O3"}, "junction": "β-Al₁.₂₅Ga₀.₇₅O₃/β-Al₁.₅Ga₀.₅O₃ on β-Al₁.₂₅Ga₀.₇₅O₃(−201)", "structure": "β-gallia", "substrate": "β-Al₁.₂₅Ga₀.₇₅O₃", "face": "(−201)", "method": {"program": "dft", "version": "0.2.0 for most permittivities and relaxations of superlattices", "settings": "PAW at 520 eV. Each layer is relaxed in r²SCAN as a strained bulk crystal. Its band edges are those of a dielectric-dependent hybrid, which is PBE0 with its share of exact exchange set once to the inverse of the layer's electronic permittivity in r²SCAN. r²SCAN adds the shifts from a finer k-mesh and from spin–orbit coupling. The potentials at the atoms of an r²SCAN superlattice line up the two layers, whose middles are held while the interfaces relax, and the barriers are the mean of its two interfaces'."}, "check_against_measurements": {"summary": "The barrier for electrons was compared with 10 measured junctions of β-(Al,Ga)₂O₃ on β-Ga₂O₃ (Bhuiyan et al., 2020, 2021 and 2023; Wakabayashi et al., 2018), each a valence offset from photoemission plus measured gaps, with up to 52% Al, which was rounded to eighths. Its mean error was 0.07 eV in a value and 0.12 eV in a change between two junctions, but nine of the ten come from one laboratory and are uncertain by 0.15 to 0.2 eV, and four are on (100), which isn't offered here since its calculated value depends by up to 0.2 eV on where the alloy's cell is cut. The barrier for holes, on which the type of alignment rests, failed its check, and the face's effect, alloys with In or more Al, other substrates and the gaps are unchecked.", "properties": {"barrier for electrons": {"bar": "met", "least_change_taken_as_resolved": "0.2 eV"}}, "failed": {"barrier for holes": "an error in a change of 0.133 eV, against a bar of 0.06 and 0.125 for predicting no change"}}, "warnings": "An alloy is one small ordered cell, the interfaces are undoped, and the atoms don't vibrate. Whether a layer could be grown, or would relax its strain, separate or take another structure, is untested.", "definitions": "The barrier for electrons is the second layer's conduction edge less the first's, and that for holes is the first's valence edge less the second's. Of the four methods, the last is the result, and the only one that the check against measurements speaks of. The substrate only sets the lattice in the plane. Strain is positive under tension, against a lattice that in an alloy is interpolated linearly between calculated ones.", "barriers_from_the_first_layer_into_the_second_eV": {"r²SCAN": {"electrons": 0.169, "holes": 0.034}, "HSE06": {"electrons": 0.153, "holes": 0.04}, "dielectric-dependent hybrid": {"electrons": 0.182, "holes": 0.097}, "that hybrid with spin–orbit coupling": {"electrons": 0.182, "holes": 0.097}}, "calculated_alignment": "between straddling and staggered, as one barrier is under 0.1 eV", "layers": [{"material": "β-Al₁.₂₅Ga₀.₇₅O₃", "is_an_ordered_model_of_an_alloy": true, "strains_along_the_cell_vectors_in_the_plane_percent": [0.0, 0.0], "principal_strains_in_the_plane_percent": [0.0, 0.0], "strain_along_the_growth_percent": -0.06, "mean_bonds_A": {"Al–O": 1.931, "Al–O in tetrahedra": 1.783, "Ga–O in tetrahedra": 1.837}, "electronic_permittivity_r2scan": 3.25, "share_of_exact_exchange": 0.308, "orbitals_of_the_edges_r2scan": {"valence": {"O 2p": 0.98, "Al 3p": 0.006, "Ga 4p": 0.006}, "conduction": {"O 2s": 0.308, "O 2p": 0.065, "Al 3s": 0.234, "Al 3p": 0.005, "Ga 4s": 0.379, "Ga 4p": 0.009}}, "gap_eV": {"r²SCAN": 4.205, "HSE06": 5.343, "dielectric-dependent hybrid": 6.704, "that hybrid with spin–orbit coupling": 6.704}, "structure_before_relaxing_A": {"symbols": ["O", "O", "O", "O", "O", "O", "O", "O", "O", "O", "O", "O", "Al", "Al", "Al", "Al", "Al", "Ga", "Ga", "Ga"], "cell": [[14.392992, 0.0, 0.0], [0.0, 2.958, 0.0], [3.356877, 0.0, 4.594288]], "positions": [[3.21843, 0.0, 0.99696], [10.414926, 1.479, 0.99696], [12.756661, 0.0, 1.010743], [5.560165, 1.479, 1.010743], [8.028497, 0.0, 1.217486], [15.224993, 1.479, 1.217486], [9.721372, 0.0, 3.376801], [2.524876, 1.479, 3.376801], [4.993208, 0.0, 3.583544], [12.189704, 1.479, 3.583544], [14.531439, 0.0, 3.597327], [7.334943, 1.479, 3.597327], [4.913759, 0.0, 0.027566], [12.110255, 1.479, 0.027566], [12.83611, 0.0, 4.566722], [5.639614, 1.479, 4.566722], [14.390021, 0.0, 1.768801], [7.193524, 1.479, 1.768801], [3.359848, 0.0, 2.825487], [10.556345, 1.479, 2.825487]]}, "structure_after_relaxing_A": {"symbols": ["O", "O", "O", "O", "O", "O", "O", "O", "O", "O", "O", "O", "Al", "Al", "Al", "Al", "Al", "Ga", "Ga", "Ga"], "cell": [[14.392992, 0.0, 0.0], [0.0, 2.958, 0.0], [3.371488, 0.0, 4.591321]], "positions": [[3.213104, 0.0, 0.978586], [10.453659, 1.479, 0.957047], [12.804857, 0.0, 0.971766], [5.528813, 1.479, 0.986567], [8.090996, 0.0, 1.1694], [15.208325, 1.479, 1.220449], [9.678705, -0.0, 3.413154], [2.48955, 1.479, 3.399116], [5.014327, -0.0, 3.645226], [12.228328, 1.479, 3.604377], [14.536951, 0.0, 3.568071], [7.32262, 1.479, 3.627262], [4.88252, 0.0, 0.008225], [12.11879, 1.479, 0.01026], [12.887188, 0.0, 4.5588], [5.641974, 1.479, 4.615317], [14.390964, 0.0, 1.763645], [7.18686, 1.479, 1.763884], [3.386939, 0.0, 2.830987], [10.579333, 1.479, 2.821074]]}}, {"material": "β-Al₁.₅Ga₀.₅O₃", "is_an_ordered_model_of_an_alloy": true, "strains_along_the_cell_vectors_in_the_plane_percent": [0.47, 0.54], "principal_strains_in_the_plane_percent": [0.47, 0.54], "strain_along_the_growth_percent": -0.38, "mean_bonds_A": {"Al–O": 1.934, "Al–O in tetrahedra": 1.774, "Ga–O in tetrahedra": 1.84}, "electronic_permittivity_r2scan": 3.16, "share_of_exact_exchange": 0.316, "orbitals_of_the_edges_r2scan": {"valence": {"O 2p": 0.979, "Al 3p": 0.01}, "conduction": {"O 2s": 0.3, "O 2p": 0.084, "Al 3s": 0.262, "Al 3p": 0.015, "Ga 4s": 0.336}}, "gap_eV": {"r²SCAN": 4.408, "HSE06": 5.537, "dielectric-dependent hybrid": 6.984, "that hybrid with spin–orbit coupling": 6.984}, "structure_before_relaxing_A": {"symbols": ["O", "O", "O", "O", "O", "O", "O", "O", "O", "O", "O", "O", "Al", "Al", "Al", "Al", "Al", "Ga", "Al", "Ga"], "cell": [[14.392992, 0.0, 0.0], [0.0, 2.958, 0.0], [3.333726, 0.0, 4.561382]], "positions": [[3.213406, 0.0, 0.98982], [10.409902, 1.479, 0.98982], [12.751568, 0.0, 1.003504], [5.555072, 1.479, 1.003504], [8.022362, 0.0, 1.208766], [15.218858, 1.479, 1.208766], [9.704357, 0.0, 3.352616], [2.507861, 1.479, 3.352616], [4.97515, 0.0, 3.557878], [12.171646, 1.479, 3.557878], [14.513312, 0.0, 3.571562], [7.316816, 1.479, 3.571562], [4.91362, 0.0, 0.027368], [12.110116, 1.479, 0.027368], [12.813099, 0.0, 4.534014], [5.616603, 1.479, 4.534014], [14.381108, 0.0, 1.756132], [7.184611, 1.479, 1.756132], [3.345611, 0.0, 2.80525], [10.542107, 1.479, 2.80525]]}, "structure_after_relaxing_A": {"symbols": ["O", "O", "O", "O", "O", "O", "O", "O", "O", "O", "O", "O", "Al", "Al", "Al", "Al", "Al", "Ga", "Al", "Ga"], "cell": [[14.392992, 0.0, 0.0], [0.0, 2.958, 0.0], [3.362293, 0.0, 4.557701]], "positions": [[3.205714, -0.0, 1.023863], [10.467632, 1.479, 0.945861], [12.821171, 0.0, 0.936664], [5.524081, 1.479, 0.99008], [8.095722, 0.0, 1.159041], [15.205705, 1.479, 1.222106], [9.659563, -0.0, 3.39866], [2.54958, 1.479, 3.335595], [4.934114, -0.0, 3.621038], [12.231204, 1.479, 3.567621], [14.549571, 0.0, 3.533839], [7.287653, 1.479, 3.611841], [4.86075, -0.0, 0.032056], [12.147135, 1.479, -0.02078], [12.894535, 0.0, 4.525646], [5.60815, 1.479, 4.578482], [14.392522, 0.0, 1.73869], [7.187476, 1.479, 1.747126], [3.362763, -0.0, 2.819011], [10.567809, 1.479, 2.810576]]}}], "superlattice": {"thicknesses_A": {"β-Al₁.₂₅Ga₀.₇₅O₃": 13.8, "β-Al₁.₅Ga₀.₅O₃": 13.7}, "atoms_held": [1, 4, 7, 10, 13, 16, 19, 22, 25, 28, 31, 34, 37, 40, 43, 46, 49, 52, 55, 58, 61, 64, 67, 70, 73, 76, 79, 82, 85, 88, 91, 94, 97, 100, 103, 106, 109, 112, 115, 118], "structure_before_relaxing_A": {"symbols": ["O", "O", "O", "O", "O", "O", "O", "O", "O", "O", "O", "O", "O", "O", "O", "O", "O", "O", "O", "O", "O", "O", "O", "O", "O", "O", "O", "O", "O", "O", "O", "O", "O", "O", "O", "O", "Al", "Al", "Al", "Al", "Al", "Al", "Al", "Al", "Al", "Al", "Al", "Al", "Al", "Al", "Al", "Ga", "Ga", "Ga", "Ga", "Ga", "Ga", "Ga", "Ga", "Ga", "O", "O", "O", "O", "O", "O", "O", "O", "O", "O", "O", "O", "O", "O", "O", "O", "O", "O", "O", "O", "O", "O", "O", "O", "O", "O", "O", "O", "O", "O", "O", "O", "O", "O", "O", "O", "Al", "Al", "Al", "Al", "Al", "Al", "Al", "Al", "Al", "Al", "Al", "Al", "Al", "Al", "Al", "Ga", "Ga", "Ga", "Al", "Al", "Al", "Ga", "Ga", "Ga"], "cell": [[14.392992, 0.0, 0.0], [0.0, 2.958, 0.0], [5.808351, 0.0, 27.447066]], "positions": [[3.213104, 0.0, 0.978586], [6.584592, 0.0, 5.569907], [9.95608, 0.0, 10.161228], [10.453659, 1.479, 0.957047], [13.825147, 1.479, 5.548368], [2.803643, 1.479, 10.139689], [12.804857, 0.0, 0.971766], [1.783353, 0.0, 5.563087], [5.154841, 0.0, 10.154408], [5.528813, 1.479, 0.986567], [8.900301, 1.479, 5.577888], [12.271789, 1.479, 10.169209], [8.090996, 0.0, 1.1694], [11.462484, 0.0, 5.760721], [14.833972, 0.0, 10.352042], [0.815333, 1.479, 1.220449], [4.186821, 1.479, 5.81177], [7.558309, 1.479, 10.403091], [9.678705, 0.0, 3.413154], [13.050193, 0.0, 8.004475], [16.421681, 0.0, 12.595796], [2.48955, 1.479, 3.399116], [5.861038, 1.479, 7.990437], [9.232526, 1.479, 12.581758], [5.014327, 0.0, 3.645226], [8.385815, 0.0, 8.236547], [11.757303, 0.0, 12.827868], [12.228328, 1.479, 3.604377], [15.599816, 1.479, 8.195698], [4.578312, 1.479, 12.787019], [14.536951, 0.0, 3.568071], [3.515447, 0.0, 8.159392], [6.886935, 0.0, 12.750713], [7.32262, 1.479, 3.627262], [10.694108, 1.479, 8.218583], [14.065596, 1.479, 12.809904], [4.88252, 0.0, 0.008225], [8.254008, 0.0, 4.599546], [11.625496, 0.0, 9.190867], [12.11879, 1.479, 0.01026], [1.097286, 1.479, 4.601581], [4.468774, 1.479, 9.192902], [12.887188, 0.0, 4.5588], [16.258676, 0.0, 9.150121], [5.237172, 0.0, 13.741442], [5.641974, 1.479, 4.615317], [9.013462, 1.479, 9.206638], [12.38495, 1.479, 13.797959], [14.390964, 0.0, 1.763645], [3.36946, 0.0, 6.354966], [6.740948, 0.0, 10.946287], [7.18686, 1.479, 1.763884], [10.558348, 1.479, 6.355205], [13.929836, 1.479, 10.946526], [3.386939, 0.0, 2.830987], [6.758427, 0.0, 7.422308], [10.129915, 0.0, 12.013629], [10.579333, 1.479, 2.821074], [13.950821, 1.479, 7.412395], [2.929317, 1.479, 12.003716], [13.320178, 0.0, 14.797826], [16.682471, 0.0, 19.355527], [5.651772, 0.0, 23.913228], [6.189104, 1.479, 14.719824], [9.551397, 1.479, 19.277525], [12.91369, 1.479, 23.835226], [8.542643, 0.0, 14.710627], [11.904936, 0.0, 19.268328], [15.267229, 0.0, 23.826029], [15.638545, 1.479, 14.764043], [4.607846, 1.479, 19.321744], [7.970139, 1.479, 23.879445], [3.817194, 0.0, 14.933004], [7.179487, 0.0, 19.490705], [10.54178, 0.0, 24.048406], [10.927177, 1.479, 14.996069], [14.28947, 1.479, 19.55377], [17.651763, 1.479, 24.111471], [5.381035, 0.0, 17.172623], [8.743328, 0.0, 21.730324], [12.105621, 0.0, 26.288025], [12.664044, 1.479, 17.109558], [16.026337, 1.479, 21.667259], [19.38863, 1.479, 26.22496], [15.048578, 0.0, 17.395001], [18.410871, 0.0, 21.952702], [7.380172, 0.0, 26.510403], [7.952676, 1.479, 17.341584], [11.314969, 1.479, 21.899285], [14.677262, 1.479, 26.456986], [10.271043, 0.0, 17.307802], [13.633336, 0.0, 21.865503], [16.995629, 0.0, 26.423204], [17.402117, 1.479, 17.385804], [6.371418, 1.479, 21.943505], [9.733711, 1.479, 26.501206], [14.975214, 0.0, 13.806019], [3.944515, 0.0, 18.36372], [7.306808, 0.0, 22.921421], [7.868607, 1.479, 13.753183], [11.2309, 1.479, 18.310884], [14.593193, 1.479, 22.868585], [8.616007, 0.0, 18.299609], [11.9783, 0.0, 22.85731], [15.340593, 0.0, 27.415011], [15.722614, 1.479, 18.352445], [19.084907, 1.479, 22.910146], [2.245857, 1.479, 0.020781], [10.113994, 0.0, 15.512653], [13.476287, 0.0, 20.070354], [16.83858, 0.0, 24.628055], [17.30194, 1.479, 15.521089], [6.271241, 1.479, 20.07879], [9.633534, 1.479, 24.636491], [13.477227, 0.0, 16.592974], [16.83952, 0.0, 21.150675], [5.808821, 0.0, 25.708376], [6.289281, 1.479, 16.584539], [9.651574, 1.479, 21.14224], [13.013867, 1.479, 25.699941]]}, "structure_after_relaxing_A": {"symbols": ["O", "O", "O", "O", "O", "O", "O", "O", "O", "O", "O", "O", "O", "O", "O", "O", "O", "O", "O", "O", "O", "O", "O", "O", "O", "O", "O", "O", "O", "O", "O", "O", "O", "O", "O", "O", "Al", "Al", "Al", "Al", "Al", "Al", "Al", "Al", "Al", "Al", "Al", "Al", "Al", "Al", "Al", "Ga", "Ga", "Ga", "Ga", "Ga", "Ga", "Ga", "Ga", "Ga", "O", "O", "O", "O", "O", "O", "O", "O", "O", "O", "O", "O", "O", "O", "O", "O", "O", "O", "O", "O", "O", "O", "O", "O", "O", "O", "O", "O", "O", "O", "O", "O", "O", "O", "O", "O", "Al", "Al", "Al", "Al", "Al", "Al", "Al", "Al", "Al", "Al", "Al", "Al", "Al", "Al", "Al", "Ga", "Ga", "Ga", "Al", "Al", "Al", "Ga", "Ga", "Ga"], "cell": [[14.392992, 0.0, 0.0], [0.0, 2.958, 0.0], [5.808351, 0.0, 27.447066]], "positions": [[3.19487, -0.0, 0.967643], [6.584592, 0.0, 5.569907], [9.958992, 0.0, 10.161634], [10.470988, 1.479, 0.960218], [13.825147, 1.479, 5.548368], [2.800859, 1.479, 10.13902], [12.82934, -0.0, 0.957658], [1.783353, 0.0, 5.563087], [5.153498, -0.0, 10.150916], [5.51811, 1.479, 0.991298], [8.900301, 1.479, 5.577888], [12.271594, 1.479, 10.173568], [8.092251, 0.0, 1.169591], [11.462484, 0.0, 5.760721], [14.831059, 0.0, 10.358547], [0.819771, 1.479, 1.237409], [4.186821, 1.479, 5.81177], [7.558331, 1.479, 10.397439], [9.680189, 0.0, 3.413924], [13.050193, 0.0, 8.004475], [16.414244, 0.0, 12.598042], [2.491563, 1.479, 3.40149], [5.861038, 1.479, 7.990437], [9.239619, 1.479, 12.572423], [5.010447, -0.0, 3.641545], [8.385815, 0.0, 8.236547], [11.769679, 0.0, 12.842371], [12.231924, 1.479, 3.603557], [15.599816, 1.479, 8.195698], [4.57361, 1.479, 12.777249], [14.537744, 0.0, 3.573939], [3.515447, 0.0, 8.159392], [6.884686, -0.0, 12.737803], [7.321935, 1.479, 3.62576], [10.694108, 1.479, 8.218583], [14.062859, 1.479, 12.826994], [4.864362, 0.0, 0.015614], [8.254008, 0.0, 4.599546], [11.625913, 0.0, 9.191349], [12.152634, 1.479, -0.002961], [1.097286, 1.479, 4.601581], [4.467319, 1.479, 9.190752], [12.888907, 0.0, 4.560972], [16.258676, 0.0, 9.150121], [5.236583, -0.0, 13.727272], [5.638397, 1.479, 4.611981], [9.013462, 1.479, 9.206638], [12.397213, 1.479, 13.817706], [14.40192, 0.0, 1.772209], [3.36946, 0.0, 6.354966], [6.740993, -0.0, 10.935648], [7.181916, 1.479, 1.762319], [10.558348, 1.479, 6.355205], [13.927833, 1.479, 10.957666], [3.382171, -0.0, 2.820087], [6.758427, 0.0, 7.422308], [10.14602, 0.0, 12.014044], [10.581983, 1.479, 2.823912], [13.950821, 1.479, 7.412395], [2.920106, 1.479, 12.003269], [13.337554, 0.0, 14.807448], [16.682471, 0.0, 19.355527], [5.648661, -0.0, 23.913064], [6.172345, 1.479, 14.716576], [9.551397, 1.479, 19.277525], [12.91632, 1.479, 23.83587], [8.519628, 0.0, 14.724159], [11.904936, 0.0, 19.268328], [15.268745, 0.0, 23.8298], [15.649276, 1.479, 14.758881], [4.607846, 1.479, 19.321744], [7.969896, 1.479, 23.875214], [3.815962, -0.0, 14.932691], [7.179487, 0.0, 19.490705], [10.544164, -0.0, 24.041805], [10.923616, 1.479, 14.978677], [14.28947, 1.479, 19.55377], [17.65136, 1.479, 24.116545], [5.379876, -0.0, 17.171879], [8.743328, 0.0, 21.730324], [12.113903, -0.0, 26.285302], [12.66381, 1.479, 17.108078], [16.026337, 1.479, 21.667259], [19.38194, 1.479, 26.231876], [15.051798, 0.0, 17.398609], [18.410871, 0.0, 21.952702], [7.36895, -0.0, 26.496431], [7.949371, 1.479, 17.342488], [11.314969, 1.479, 21.899285], [14.682891, 1.479, 26.46673], [10.270786, -0.0, 17.301867], [13.633336, 0.0, 21.865503], [16.999195, 0.0, 26.436322], [17.402936, 1.479, 17.387265], [6.371418, 1.479, 21.943505], [9.737811, 1.479, 26.483925], [14.994356, -0.0, 13.797235], [3.944515, 0.0, 18.36372], [7.306034, -0.0, 22.920852], [7.836202, 1.479, 13.76548], [11.2309, 1.479, 18.310884], [14.594867, 1.479, 22.870653], [8.614293, -0.0, 18.297549], [11.9783, 0.0, 22.85731], [15.341855, 0.0, 27.429435], [15.725693, 1.479, 18.355783], [19.084907, 1.479, 22.910146], [2.234062, 1.479, 0.001802], [10.104082, -0.0, 15.504199], [13.476287, 0.0, 20.070354], [16.838745, 0.0, 24.639068], [17.306988, 1.479, 15.522691], [6.271241, 1.479, 20.07879], [9.635291, 1.479, 24.625105], [13.481947, 0.0, 16.601671], [16.83952, 0.0, 21.150675], [5.794768, -0.0, 25.707766], [6.286857, 1.479, 16.581682], [9.651574, 1.479, 21.14224], [13.023953, 1.479, 25.700331]]}}, "run_times": ["r²SCAN relaxation of a strained layer in the DFT code, 2 runs (20 atoms): 25 to 39 s each on 16 vCPUs (AMD EPYC, Intel Xeon).", "r²SCAN bands and permittivity of a strained layer in the DFT code, 2 runs (20 atoms): 48 to 53 s each on 16 vCPUs (AMD EPYC, Intel Xeon).", "r²SCAN, HSE06, dielectric-dependent hybrid and spin–orbit levels of a strained layer in the DFT code, 2 runs (20 atoms): 39 to 53 s each on 16 vCPUs (AMD EPYC, Intel Xeon).", "r²SCAN relaxation of the superlattice (120 atoms): 64 s on 16 vCPUs (Intel Xeon)."]}